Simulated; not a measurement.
{"formula": "La5B2O2N4", "space_group": "C2/m", "property": "orbital make-up of the electronic states", "method": {"name": "r²SCAN, with Löwdin's projections of the states", "program": "our DFT code", "known_error": "In our tests on 61 crystals, our DFT code and VASP agreed within 0.05 eV on a centre and 1 point on a share nine times in ten, but another choice of orbitals often changes a share by 10 to 60% of itself, and typically moves a centre by 0.1 eV, or by 0.3 for an early metal's d and 0.7 for a metal's p."}, "notes": ["Our DFT code projects the states on free atoms' orbitals, made orthogonal by Löwdin's method, and our own script averages over energy, so counts and shares are approximate.", "A shell's centre is the mean energy of the middle 80% of its filled states, over all its element's atoms, and its marks are the means around their 10% and 90% points. Its count includes its share of the bonds, so a formally empty shell has one too.", "What a shell has below the lowest energy that is counted, as in the 2s bands of N, O and F, is left out, so its count can be short.", "Energies are from the Fermi level, and states are counted down to −12 eV. A shell may have gaps between its marks, so its centre is a mean and needn't be a level. Weight in a distant band can pull a mark far out, and the centre too.", "Densities of states are of both spins, and are converged to about 5%, except beside narrow peaks and in dips. Those at the Fermi level are averaged over about 0.1 eV, so beside a steep edge they take in its tail.", "The rest of the states lies in shells that aren't named, such as most elements' outer s, or in no orbital, as between the atoms. Most metals' empty p shells aren't projected on, so their neighbours' counts and shares take in part of that weight.", "The d shell of La is wide enough to take in part of the neighbours' states, so its weight in the filled states and at the Fermi level can be too high.", "The f shell of La is empty in the free atom, so its count is mixed in from other states, and its weight in the filled states and at the Fermi level depends much on the projection."], "values": {"filled_shells": {"La 5d": {"electrons_per_atom": 1.5, "centre_eV": -3.74, "lower_mark_eV": -6.2, "upper_mark_eV": -0.4}, "La 4f": {"electrons_per_atom": 0.2, "centre_eV": -3.16, "lower_mark_eV": -5.6, "upper_mark_eV": -0.3}, "B 2p": {"electrons_per_atom": 1.6, "centre_eV": -4.88, "lower_mark_eV": -7.6, "upper_mark_eV": -1.6}, "O 2p": {"electrons_per_atom": 4.8, "centre_eV": -4.93, "lower_mark_eV": -5.6, "upper_mark_eV": -4.1}, "N 2p": {"electrons_per_atom": 3.9, "centre_eV": -4.27, "lower_mark_eV": -6.5, "upper_mark_eV": -2.4}}, "states_at_the_fermi_level_per_eV_per_atom": 0.22, "mean_states_per_eV_per_atom_in_ranges_from_the_fermi_level": {"−1.5 to 0 eV": 0.15, "−0.3 to 0 eV": 0.25, "0 to 0.3 eV": 0.25, "0 to 1.5 eV": 0.41}, "shares_at_the_fermi_level_percent": {"La 5d": 66, "La 4f": 14, "N 2p": 7, "B 2p": 6, "O 2p": 2, "the rest": 5}, "states_at_the_fermi_level_per_eV_per_atom_of_its_element": {"La 5d": 0.39, "La 4f": 0.081, "B 2p": 0.089, "O 2p": 0.034, "N 2p": 0.05}}, "structure": {"cell": {"a": 12.494, "b": 3.652, "c": 9.045, "beta": 106.52}, "sites": [["La", "2a", 0, 0, 0], ["La", "4i", 0.3135, 0, 0.1894], ["La", "4i", 0.3768, 0, 0.6206], ["B", "4i", 0.0542, 0, 0.5897], ["O", "4i", 0.346, 0, 0.9222], ["N", "4i", 0.0274, 0, 0.7412], ["N", "4i", 0.1741, 0, 0.5926]], "relaxed_in": "r²SCAN", "starting_structure": "a calculated one, made by putting other elements into a structure from the Materials Project or the Crystallography Open Database and relaxing it with the learned potential PET-OMat"}, "ground_state": {"method": "r²SCAN", "program": "our DFT code", "energy_above_hull_meV_per_atom": 0, "magnetic_order": "none"}, "notes_on_the_results": {"notes": ["Within 1.5 eV of the Fermi level the density of states, per eV and atom and averaged over about 0.1 eV, is highest (0.60) at +1.30 eV. Within 1.5 eV of the Fermi level it is lowest (0.084) at −0.55 eV."]}, "run_times": {"this_property": ["Our DFT code, r²SCAN single point with density of states (13 atoms, 400 k-points, 2,888-point k-mesh for the density of states): 65 s on 16 vCPUs (AMD EPYC)."]}}